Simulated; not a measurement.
{"formula": "Zr4FeRh", "space_group": "I422", "property": "magnetic ground state among collinear orders", "method": {"name": "r²SCAN", "program": "dft", "known_error": "On metals of V to Ni other than oxides and halides in our tests, it told rightly whether a magnet has a net moment or is an antiferromagnet in 82 of 96, made strong magnets' net moments 14% too large on average, and gave moments to 13 of 22 that have no magnetic order. Its competing phases and elements may have used any of our builds. Put on one zero, their energies agreed within 0.13 meV per atom in nine of ten, but about one magnetic run in fifty ended in another state."}, "notes": ["The moments are spins alone, and a site's is that within a sphere whose radius is about 0.4 of its atom's shortest bond.", "Moments that are too large can reverse the polarisation's sign, as they do in iron.", "r²SCAN puts the magnetic metals Cr, Fe and Co too low in energy beside many of their compounds, so one that has been made can seem unstable, most of all where that element is among its competing phases.", "In our tests r²SCAN made most magnetic metals' net moments too large, a few by over half. A weak moment can be several times too large, and even a large one may not be real."], "caution": "Some of these results are doubtful; see the notes after them.", "structure": {"cell": {"a": 6.618, "c": 5.348}, "sites": [["Zr", "8j", 0.1628, 0.6628, 0.25], ["Fe", "2a", 0, 0, 0], ["Rh", "2b", 0, 0, 0.5]], "relaxed_in": "r²SCAN", "starting_structure": "a calculated one, made by putting other elements into a structure from the Materials Project or the Crystallography Open Database and relaxing it with the learned potential PET-OMat"}, "values": {"magnetic_order": "ferromagnetic", "kind_of_order_is_decided_in_this_method": true, "net_moment_μB_per_formula_unit": 2.22, "magnetisation_T": 0.22, "site_moments_μB": {"Zr": -0.06, "Fe": 2.53, "Rh": 0.13}, "spin_polarisation_at_fermi_level_percent": -3, "list_of_orders": [{"order": "parallel spins", "energy_meV_per_magnetic_atom": 0}, {"order": "spins opposed in none of the Fe–Fe pairs at 5.35 Å and half at 5.39 Å", "energy_meV_per_magnetic_atom": 18.9}, {"order": "spins opposed in none of the Fe–Fe pairs at 5.35 Å and all at 5.39 Å", "energy_meV_per_magnetic_atom": 77}, {"order": "spins opposed in all of the Fe–Fe pairs at 5.35 Å and half at 5.39 Å", "energy_meV_per_magnetic_atom": 89}]}, "ground_state": {"method": "r²SCAN", "program": "dft", "energy_above_hull_meV_per_atom": 62}, "notes_on_the_results": {"notes": ["By their coarse meshes of k-points, the list's energies can be several meV off.", "The polarisation is averaged over about 0.1 eV, and is negative since it favours the minority spin.", "Another structure of this formula, one from Alexandria in space group P4/mcc, lies 9 meV per atom below the crystal.", "This is the lowest state found from 15 collinear starts. The list's distances and energies, per Fe, are from rougher runs with fewer k-points, on one structure close to the final one. With the two compared states relaxed and with the full k-points, the best other state lies 16.8 meV per Fe higher."]}}